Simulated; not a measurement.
{"formula": "Bi4Ti3O12", "space_group": "Pc", "property": "elastic stiffness", "method": {"name": "r²SCAN, from the stresses under strains of about 1% with the atoms relaxed, at 0 K", "program": "dft", "known_error": "In our tests of r²SCAN on semiconductors and insulators without moments, the bulk modulus was typically 6% from the measured one (167 crystals), and the shear modulus 4%, mostly too high (57)."}, "notes": ["The constants are the independent ones, in Voigt's notation, with x along a and y in the plane of a and b.", "The first three moduli are a polycrystal's, as Hill's means of Reuss's and Voigt's bounds, and they give the sound speeds and the Debye temperature. The hydrostatic bulk modulus is a single crystal's, in the limit of zero pressure. The minimum conductivity is Cahill's estimate of what vibrations alone would carry in the same solid fully disordered, at high temperature, and isn't the crystal's.", "An elastically stable crystal can still have unstable vibrations.", "The values leave out spin–orbit coupling.", "The remaining notes are on the crystal's structure and ground state.", "With spin–orbit coupling a gap in r²SCAN is usually too narrow, so it needn't be nearer the real one than the gap without."], "caution": "The crystal's structure or ground state is in some doubt; see the notes after the results.", "values": {"bulk_modulus_GPa": 83.9, "shear_modulus_GPa": 53.5, "young_modulus_GPa": 132, "poisson_ratio": 0.24, "elastically_stable": true, "elastic_constants_GPa": {"C11": 128, "C12": 75.7, "C13": 48.1, "C22": 203, "C23": 15.7, "C33": 154, "C44": 41.8, "C55": 58.5, "C66": 68.4, "C15": -12.2, "C25": 5.8, "C35": -1.3, "C46": 3.8}, "density_g_per_cm3": 7.94, "hydrostatic_bulk_modulus_GPa": 82.8, "bulk_modulus_bounds_GPa": [82.8, 85.0], "shear_modulus_bounds_GPa": [50.2, 56.8], "universal_anisotropy_index": 0.69, "bulk_over_shear_modulus": 1.57, "young_moduli_along_x_y_z_GPa": [85.4, 155, 135], "linear_compressibilities_along_x_y_z_per_TPa": [4.32, 2.91, 4.85], "longitudinal_sound_speed_km_per_s": 4.42, "transverse_sound_speed_km_per_s": 2.6, "mean_sound_speed_km_per_s": 2.88, "debye_temperature_K": 365, "minimum_lattice_thermal_conductivity_W_per_m_K": 0.97}, "measured": ["Measured on Bi4Ti3O12 (orthorhombic, Aea2): density 7.85 g/cm³."], "structure": {"cell": {"a": 16.788, "b": 5.411, "c": 5.464, "beta": 99.34}, "sites": [["Bi", "2a", 0, 0.227, 0], ["Bi", "2a", 0.154, 0.2712, 0.5817], ["Bi", "2a", 0.446, 0.2465, 0.7438], ["Bi", "2a", 0.7114, 0.25, 0.8806], ["Ti", "2a", 0.3226, 0.2508, 0.2317], ["Ti", "2a", 0.5814, 0.2524, 0.3575], ["Ti", "2a", 0.8346, 0.2521, 0.4901], ["O", "2a", 0.0782, 0.4896, 0.8176], ["O", "2a", 0.0784, 0.01, 0.3177], ["O", "2a", 0.2183, 0.3041, 0.1861], ["O", "2a", 0.3347, 0.0352, 0.5379], ["O", "2a", 0.3585, 0.4839, 1.0007], ["O", "2a", 0.4656, 0.1856, 0.3481], ["O", "2a", 0.5661, 0.4634, 0.6677], ["O", "2a", 0.6004, 0.0265, 0.1247], ["O", "2a", 0.6984, 0.3228, 0.4673], ["O", "2a", 0.8, 0.0281, 0.2179], ["O", "2a", 0.8276, 0.4516, 0.8028], ["O", "2a", 0.9397, 0.1909, 0.5528]], "relaxed_in": "r²SCAN", "starting_structure": "a calculated one from the Materials Project"}, "ground_state": {"method": "r²SCAN", "program": "dft", "energy_above_hull_meV_per_atom": 0, "magnetic_order": "none"}, "notes_on_the_results": {"notes": ["The remaining notes are on the crystal's structure and ground state.", "The ground state's band edges weren't searched for again with spin–orbit coupling, so its gap with that may be too wide.", "Without spin–orbit coupling, a wide gap in r²SCAN of an oxide of Bi is typically within about 10% of the measured edge of absorption."]}, "run_times": {"this_property": ["r²SCAN relaxation in a fixed cell for the elastic constants, 9 runs (38 atoms, 50 k-points): from 2.9 min (11 steps) to 13 min (14 steps) on 16 vCPUs, summing to 62 min."]}}